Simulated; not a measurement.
{"formula": "BiBO3", "space_group": "P2_1/c", "property": "self-trapping of a carrier as a small polaron", "of": {"carrier": "hole"}, "method": {"name": "r²SCAN supercell at one k-point, searched from several distortions in PBEsol, with the carrier's self-interaction avoided by taking its energy from an orbital of the distorted, neutral cell and its forces from a run with a twentieth of it, and corrected for the cell's size", "program": "VASP 6.6.1, with our DFT code for the permittivities, and pydefect 0.10.1 for the correction", "known_error": "In 34 cases in oxides and halides, of which only three were free holes, it agreed with measurement on whether a carrier traps itself."}, "notes": ["The values leave out spin–orbit coupling.", "The remaining notes are on the crystal's structure and ground state.", "With spin–orbit coupling a gap in r²SCAN is usually too narrow, so it needn't be nearer the real one than the gap without."], "caution": "Some of these results are doubtful; see the notes after them.", "structure": {"cell": {"a": 6.616, "b": 5.052, "c": 8.321, "beta": 109.25}, "sites": [["Bi", "4e", 0.2414, 0.2395, 0.1237], ["B", "4e", 0.2895, 0.7472, 0.8878], ["O", "4e", 0.1651, 0.6229, 0.4663], ["O", "4e", 0.2614, 0.0223, 0.363], ["O", "4e", 0.4296, 0.615, 0.3281]], "relaxed_in": "r²SCAN", "starting_structure": "a measured one from the Crystallography Open Database"}, "values": {"trapping_energy_eV": null}, "ground_state": {"method": "r²SCAN", "program": "our DFT code", "energy_above_hull_meV_per_atom": 0, "magnetic_order": "none"}, "notes_on_the_results": {"notes": ["The supercell has 80 atoms, and its images lie 10.1 Å apart. In that cell, at one mean-value k-point, away from Γ, VASP relaxed six starting distortions with PBEsol, and then with r²SCAN the three lowest that stayed localised. In r²SCAN, at that k-point, the undistorted cell's highest filled orbital is 71% on O and 27% on Bi, counting only what lies within spheres about the atoms. The hole's level is the energy of the highest filled orbital of the distorted, neutral cell.", "The numbers below aren't settled, and the hole may not be trapped at all, since it is spread over many atoms, and bound only by the correction for the cell's size.", "The hole may trap itself, but gains only 0.06 eV over a free one at the valence-band top, which is within this method's error. Its level lies 0.73 eV above that edge, and the distortion costs 0.67 eV of that. In this small cell the hole is on the verge of spreading out, so these numbers are for the lowest-energy structure in which it stayed localised. The true polaron may be a little wider, with a slightly different energy, and its level's depth is less certain than usual.", "16% of its orbital is on one Bi, with 44% in all on five O nearby. The Bi's 6 bonds to O, of 2.19 to 2.60 Å, shorten by between 0.01 and 0.15 Å.", "These energies already include pydefect's correction for the cell's small size, mostly for the ions' polarisation beyond it. It lowers the hole's energy by 0.32 eV and deepens its level by 0.60 eV, but those parts depend on the supercell, and only the totals belong to the crystal. The correction uses a high-frequency permittivity of 4.0 to 4.4 by axis, and a static permittivity of 12 to 24 by axis.", "Other starting structures left the hole on a single O (one with 1 B and 2 Bi neighbours), 0.05 eV higher (too little to tell which is truly lower), or on a pair of O that were 2.41 Å apart, 0.07 eV higher (too little to tell which is truly lower).", "Hopping barrier: not settled, since at a hop's midpoint the carrier spreads too far for this cell to show whether it is still bound.", "The remaining notes are on the crystal's structure and ground state.", "Without spin–orbit coupling, a wide gap in r²SCAN of an oxide of Bi is typically within about 10% of the measured edge of absorption."]}, "run_times": {"this_property": ["Our DFT code, r²SCAN single point, 2 runs (20 atoms): 7 s (36 k-points) and 19 s (150 k-points) on 4 vCPUs.", "Our DFT code, r²SCAN DFPT Γ-point phonons, permittivity and Born charges with their ground state (20 atoms, 36 k-points, further k-points of its own for the field's response): 41 s on 16 vCPUs (AMD EPYC).", "pydefect, finite-size charge corrections, 10 runs: 3 to 7 s each on 4 vCPUs (AMD EPYC), summing to 43 s."]}}